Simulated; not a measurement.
{"formula": "C15H13ClN2O2", "space_group": "P-1", "property": "effective masses", "method": {"name": "r²SCAN+rVV10 without spin–orbit coupling or phonons, as the bare bands' conductivity masses, averaged over each edge's carriers at 300 K", "program": "The DFT code and BoltzTraP2 26.3.1"}, "notes": ["A carrier's mass is the harmonic mean over directions.", "The distance to the next band is the least at one k-point, among the states within 0.1 eV of the edge.", "Values are capped at 50 mₑ. A heavier mass is only rough, and the interpolation's noise can make it far too light.", "Coordinates of k are in the reciprocal axes of the conventional cell.", "The remaining notes are on the crystal's structure and ground state.", "In a crystal of molecules, the gap in r²SCAN+rVV10 was typically 35 to 45% narrower than by G₀W₀ in our tests."], "structure": {"cell": {"a": 4.967, "b": 10.791, "c": 12.515, "alpha": 106.13, "beta": 94.62, "gamma": 93.42}, "sites": [["C", "2i", 0.0063, 0.0921, 0.3886], ["C", "2i", 0.052, 0.0995, 0.8166], ["C", "2i", 0.0767, 0.1997, 0.9226], ["C", "2i", 0.1509, 0.0042, 0.2052], ["C", "2i", 0.1785, 0.0996, 0.3081], ["C", "2i", 0.1978, 0.0084, 0.6327], ["C", "2i", 0.2255, 0.1027, 0.7347], ["C", "2i", 0.2687, 0.6971, 0.3355], ["C", "2i", 0.3021, 0.6121, 0.2325], ["C", "2i", 0.3558, 0.4854, 0.6796], ["C", "2i", 0.387, 0.4006, 0.5762], ["C", "2i", 0.4249, 0.6909, 0.4308], ["C", "2i", 0.4728, 0.5697, 0.8884], ["C", "2i", 0.5017, 0.1143, 0.1408], ["C", "2i", 0.4917, 0.5201, 0.2231], ["H", "2i", 0.0341, 0.1656, 0.4687], ["H", "2i", 0.0954, 0.7912, 0.0276], ["H", "2i", 0.1099, 0.3871, 0.0869], ["H", "2i", 0.1224, 0.7686, 0.3409], ["H", "2i", 0.184, 0.6171, 0.1572], ["H", "2i", 0.3342, 0.1789, 0.3252], ["H", "2i", 0.2672, 0.4084, 0.5025], ["H", "2i", 0.3323, 0.0139, 0.5698], ["H", "2i", 0.3811, 0.1824, 0.753], ["H", "2i", 0.3471, 0.8825, 0.7901], ["H", "2i", 0.4017, 0.2042, 0.1589], ["H", "2i", 0.3994, 0.7568, 0.5116], ["H", "2i", 0.4035, 0.8989, 0.9364], ["O", "2i", 0.2503, 0.587, 0.9238], ["O", "2i", 0.3059, 0.0061, 0.122], ["N", "2i", 0.2918, 0.3672, 0.0553], ["N", "2i", 0.2955, 0.276, 0.9554], ["Cl", "2i", 0.1347, 0.6054, 0.6828]], "relaxed_in": "r²SCAN+rVV10", "starting_structure": "a measured one from the Crystallography Open Database"}, "values": {"electron_mass_mₑ": 6.5, "electron_masses_by_direction_mₑ": {"at 5° from [111]": 2.6, "at 10° from [1−11]": 20, "at 21° from a": 48}, "electron_density_of_states_mass_mₑ": 8.0, "effective_density_of_conduction_states_at_300_K_per_cm3": 5.7e+20, "conduction_bottom_at": "zone-boundary point k = (0, 0.5, −0.5)", "distance_to_the_next_conduction_band_eV": 0.02, "hole_mass_mₑ": 5.3, "hole_masses_by_direction_mₑ": {"along c": 2.3, "at 16° from [110]": 7.9, "at 22° from a": "over 50"}, "hole_density_of_states_mass_mₑ": 7.1, "effective_density_of_valence_states_at_300_K_per_cm3": 4.8e+20, "valence_top_at": "zone-boundary point k = (0, 0.5, 0)", "distance_to_the_next_valence_band_eV": 0.04}, "ground_state": {"method": "r²SCAN+rVV10", "program": "dft", "energy_above_hull_meV_per_atom": 284, "magnetic_order": "none"}, "notes_on_the_results": {"notes": ["Holes, whose edge lies at the zone-boundary point k = (0, 0.5, 0): 2.31 mₑ along c, 7.88 at 16° from [110] and 94 at 22° from a, with a harmonic mean of 5.27. Their density-of-states mass, with all bands and valleys, is 7.11 mₑ. At the edge's own wavevector, the next band lies 0.24 eV lower. Among the states within 0.1 eV of the edge, that vertical distance falls to about 0.04 eV.", "The remaining notes are on the crystal's structure and ground state.", "Its volume ends 7% smaller and its cell's b ends 6% shorter than in the measured structure from which it began. The calculation leaves out thermal and zero-point expansion."], "on_the_method": {"known_error": "We have no test on crystals of molecules or on bands as narrow as its electrons' and holes', whose masses depend strongly on the functional, and whose real carriers often hop as small polarons."}}, "run_times": {"this_property": ["r²SCAN+rVV10 single point with band energies, 5 runs (66 atoms, 16 k-points): from 34 s to 66 s (both of those: bands at 320 k-points) on 16 vCPUs, summing to 4.0 min.", "BoltzTraP2, band interpolation and Boltzmann transport (66 atoms, 4 bands, 492 irreducible k-points): 6 s on 4 vCPUs (AMD EPYC).", "Together these used 65 vCPU-minutes."]}}